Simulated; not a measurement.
{"formula": "Li8CdGa2", "space_group": "R-3m", "property": "Bader charges", "method": {"name": "r²SCAN, with Bader's analysis of the density", "program": "our DFT code", "known_error": "In our tests on over 100 crystals, our DFT code's and VASP's mean charges of an element differed by 0.01 e in the median, and by about 0.3 e at most, in perchlorates, where our DFT code's match a calculation with all the electrons."}, "notes": ["A Bader charge is not an oxidation state: in a salt it's usually smaller, and in an alloy it also counts how the atoms share the space.", "Our own script averages the atoms' charges, and gives any maximum of the density on a bond between two like atoms of a non-metal or metalloid to those atoms.", "Electrons between the atoms, as in an electride, count as an atom's unless the density has a maximum there."], "structure": {"cell": {"a": 4.557, "c": 30.408}, "sites": [["Li", "6c", 0, 0, 0.0939], ["Li", "6c", 0, 0, 0.1792], ["Li", "6c", 0, 0, 0.2679], ["Li", "6c", 0, 0, 0.3678], ["Cd", "3a", 0, 0, 0], ["Ga", "6c", 0, 0, 0.4581]], "relaxed_in": "r²SCAN", "starting_structure": "a calculated one from the Open Quantum Materials Database"}, "values": {"mean_charges_e": {"Li": 0.84, "Cd": -2.36, "Ga": -2.18}, "mean_basin_volumes_Å3": {"Li": 4.0, "Cd": 56.6, "Ga": 46.8}}, "ground_state": {"method": "r²SCAN", "program": "our DFT code", "energy_above_hull_meV_per_atom": 11, "magnetic_order": "none"}, "run_times": {"this_property": ["Our DFT code, r²SCAN single point with Bader charges (11 atoms, 578 k-points): 24 s on 4 vCPUs (Intel Xeon)."]}}